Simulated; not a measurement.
{"formula": "BaMg2FeH8", "space_group": "P-3m1", "property": "orbital make-up of the electronic states", "method": {"name": "r²SCAN, with Löwdin's projections of the states", "program": "our DFT code", "known_error": "In our tests on 61 crystals, our DFT code and VASP agreed within 0.05 eV on a centre and 1 point on a share nine times in ten, but another choice of orbitals often changes a share by 10 to 60% of itself, and typically moves a centre by 0.1 eV, or by 0.3 for an early metal's d and 0.7 for a metal's p."}, "notes": ["Our DFT code projects the states on free atoms' orbitals, made orthogonal by Löwdin's method, and our own script averages over energy, so counts and shares are approximate.", "A shell's centre is the mean energy of the middle 80% of its filled states, over all its element's atoms, and its marks are the means around their 10% and 90% points. Its count includes its share of the bonds, so a formally empty shell has one too.", "Energies are from the valence-band top, and states are counted down to −12 eV, or −17 for Ba 5p. A shell may have gaps between its marks, so its centre is a mean and needn't be a level. Weight in a distant band can pull a mark far out, and the centre too.", "The shares of the highest filled and the lowest empty state are means over any states that are degenerate with them. Those within 0.3 eV can differ, since a flatter band nearby can outweigh that state.", "The rest of the states lies in shells that aren't named, such as most elements' outer s, or in no orbital, as between the atoms. Most metals' empty p shells aren't projected on, so their neighbours' counts and shares take in part of that weight.", "The empty d shell of Ba is projected on for the shares, and not for the counts.", "The d shell of Ba is wide enough to take in part of the neighbours' states, so its weight in the filled states can be too high.", "These states are calculated without spin–orbit coupling, which would split Ba 5p.", "The remaining notes are on the crystal's structure and ground state.", "The gap in r²SCAN is typically 20 to 30% too narrow, by our tests."], "structure": {"cell": {"a": 4.533, "c": 6.911}, "sites": [["Ba", "1a", 0, 0, 0], ["Mg", "2d", "1/3", "2/3", 0.389], ["Fe", "1b", 0, 0, 0.5], ["H", "2d", "1/3", "2/3", 0.1125], ["H", "6i", 0.1598, 0.8402, 0.6353]], "relaxed_in": "r²SCAN", "starting_structure": "a calculated one from the Materials Project"}, "values": {"filled_shells": {"Ba 5p": {"electrons_per_atom": 6.0, "centre_eV": -12.4, "lower_mark_eV": -12.6, "upper_mark_eV": -11.6}, "Fe 3d": {"electrons_per_atom": 7.3, "centre_eV": -0.89, "lower_mark_eV": -3.6, "upper_mark_eV": -0.1}, "H 1s": {"electrons_per_atom": 1.5, "centre_eV": -3.38, "lower_mark_eV": -6.2, "upper_mark_eV": -1.9}}, "shares_within_0.3_eV_of_the_valence_band_top_percent": {"Fe 3d": 93, "Ba 5d": 2, "H 1s": 2, "the rest": 3}, "shares_within_0.3_eV_of_the_conduction_band_bottom_percent": {"Ba 5d": 44, "Fe 3d": 41, "H 1s": 7, "the rest": 7}, "shares_of_the_highest_filled_state_percent": {"Fe 3d": 97, "H 1s": 1, "the rest": 2}, "shares_of_the_lowest_empty_state_percent": {"Fe 3d": 45, "Ba 5d": 44, "H 1s": 5, "the rest": 6}}, "ground_state": {"method": "r²SCAN", "program": "our DFT code", "energy_above_hull_meV_per_atom": 0, "magnetic_order": "none"}, "notes_on_the_results": {"notes": ["The highest energy at which Ba 5p holds most of the states is −12.16 eV, and the next band begins 3.40 eV above that."]}, "run_times": {"this_property": ["Our DFT code, r²SCAN single point with density of states, 2 runs (12 atoms, 196 k-points, 1,568-point k-mesh for the density of states): 6 s each on 16 vCPUs (AMD EPYC).", "Of these, the runs added for the analysis of the shells (methods run: r²SCAN) used 96 vCPU-seconds.", "Of these, the runs added for the analysis of the band edges (methods run: r²SCAN) used 96 vCPU-seconds.", "A calculation may also rest on runs that weren't added for it."]}}